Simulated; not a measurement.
{"formula": "MgNbB4", "space_group": "Immm", "property": "Bader charges", "method": {"name": "r²SCAN, with Bader's analysis of the density", "program": "our DFT code", "known_error": "In our tests on over 100 crystals, our DFT code's and VASP's mean charges of an element differed by 0.01 e in the median, and by about 0.3 e at most, in perchlorates, where our DFT code's match a calculation with all the electrons."}, "notes": ["A Bader charge is not an oxidation state: in a salt it's usually smaller, and in an alloy it also counts how the atoms share the space.", "Our own script averages the atoms' charges, and gives any maximum of the density on a bond between two like atoms of a non-metal or metalloid to those atoms.", "Electrons between the atoms, as in an electride, count as an atom's unless the density has a maximum there."], "values": {"mean_charges_e": {"Mg": 1.68, "Nb": 1.42, "B": -0.78}, "mean_basin_volumes_Å3": {"Mg": 4.6, "Nb": 12.2, "B": 9.7}}, "structure": {"cell": {"a": 3.059, "b": 5.316, "c": 6.833}, "sites": [["Mg", "2a", 0, 0, 0], ["Nb", "2c", 0.5, 0.5, 0], ["B", "8l", 0, 0.3349, 0.2506]], "relaxed_in": "r²SCAN", "starting_structure": "a calculated one from the Open Quantum Materials Database"}, "ground_state": {"method": "r²SCAN", "program": "our DFT code", "energy_above_hull_meV_per_atom": 11, "magnetic_order": "none"}, "run_times": {"this_property": ["Our DFT code, r²SCAN single point with Bader charges (6 atoms, 1,728 k-points): 15 s on 4 vCPUs (AMD EPYC)."]}}